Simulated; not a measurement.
{"film": "amorphous GeSe", "guest": "Ni", "charge": "+1", "method": "Plane-wave PAW DFT in our DFT code, at Γ, in fixed periodic cells with one added atom of the guest. Many starts were proposed by a learned potential, and r²SCAN found every structure here, with a cutoff of 330 eV, coarse grids and a held total spin. Energies are single points at those structures, with a free spin and the program's search for lower electronic states, in r²SCAN, r²SCAN+rVV10 and PBEsol at 570 eV, and in HSE06 and DD-PBE0 at 510 eV. (The cutoffs are smooth, and the program's warnings quote their upper ends, 10% higher.) Another method may prefer another site, spin or path than r²SCAN's. DD-PBE0 is PBE0 with 1/ε∞ of exact exchange, here 0.11. A full shell with a wide gap was tested for a magnetic state only in r²SCAN. There is no spin–orbit coupling, and no thermal or zero-point term. A cell's highest filled and lowest empty Kohn–Sham levels are given where they lie at the guest, shifted for its images, which can put them outside the gap.", "cells": "The film is modelled by 6 periodic cells, with no surface, which were chosen from 10 for a low energy and a wide gap. First a learned NEP potential quenched them from the melt at a median rate of about 0.5 K/ps under 0.3 GPa, and the learned PET-MAD-S 1.6 annealed those. r²SCAN, in an earlier build of our DFT code, then aged each by keeping whichever of over 100 local disturbances lowered it, and r²SCAN+rVV10 relaxed it to zero stress. This record uses 2 of them.", "check_against_measurements": "This film and charge haven't been checked. In the method's main check, which it missed, singly charged ions' barriers in SiO₂ and As₂Se₃ were about a quarter too low. Six looser comparisons were from 56% too low to 31% too high, and four disputed or doubtful measurements were missed by factors of 2 to 9.", "known_errors": "Cells' barriers scatter by a median 21% of their mean. A missed chain leaves a barrier too high, and a missed site too low. Searched twice as hard from another seed, 11 barriers under 2.8 eV moved by a mean of 7% (37% at worst). Higher ones are usually too high: 11 moved by a mean of 12% (39% at worst), mostly downwards. The RPA, at r²SCAN's structures, differed from 113 full shells' barriers by a mean of 4%, and VASP's r²SCAN from 14 barriers by 1%. In cells four times as large, 9 barriers at charge +1 moved by a mean of 1.4%, and 3 other saddles weren't found again. Real films have rarer and deeper traps, and other defects, than a few small cells do.", "film_alone": {"atoms_in_a_cell": {"Ge": 52, "Se": 52}, "density_g_per_cm3": 4.72, "r²SCAN_permittivity_at_Γ_as_a_median_of_three_cells": {"static": 15.19, "optical": 8.98}, "gap_at_Γ_eV": {"r²SCAN": 0.98, "r²SCAN+rVV10": 0.97, "PBEsol": 0.78, "HSE06": 1.33, "DD-PBE0": 1.3}}, "definitions": "A cell's barrier is the highest top on the lowest chain of hops found that takes the guest from its lowest site to a site at least 10 Å away, and counts from the lowest site. The search, in r²SCAN, pulled the guest from the low sites in many directions, ran elastic bands between some of them, converged the saddles that mattered, and relaxed to both sides of each. The other methods were run only at the first site and r²SCAN's one or two highest tops, so they can miss their own highest. It's that atom's own barrier, with no field and no other defect. The charge is the whole cell's, and the barrier has no correction for its images. The film's strain energy is that of its atoms as they stand, with the guest taken away, over the untouched film. Its lasting change compares the last site with the first, each emptied and relaxed. Two of the film's atoms count as bonded up to 0.33 Å over their covalent radii's sum, unless both are Si, Ge, B or P and they share two or more N, O or C neighbours. A bond is listed as broken or made only if their distance also changes by over 0.5 Å, and a metal's contacts with metals, Si or Ge aren't listed.", "this_charge's_mean_energy_over_the_stablest_at_mid-gap_eV": {"r²SCAN": 0.15, "HSE06": 0.11}, "mean_barrier_eV": {"r²SCAN": 1.35, "r²SCAN+rVV10": 1.37, "PBEsol": 1.45, "HSE06": 0.99, "DD-PBE0": 1.25}, "methods_spread_percent_of_r²SCAN's": 34, "methods_agree_on_the_cells'_order": true, "rates": {"about": "log₁₀ of the rate a second of such a move, from each method's mean barrier, with an assumed prefactor of 10¹³ a second, no field, and the film and the charge unchanged. An error of 0.2 eV is 1.5 powers of ten at 400 °C.", "100 °C": {"r²SCAN": -5.2, "r²SCAN+rVV10": -5.5, "PBEsol": -6.6, "HSE06": -0.4, "DD-PBE0": -3.9, "r²SCAN's_slowest_and_fastest_cells": [-7.7, -2.8]}, "400 °C": {"r²SCAN": 2.9, "r²SCAN+rVV10": 2.7, "PBEsol": 2.1, "HSE06": 5.6, "DD-PBE0": 3.6, "r²SCAN's_slowest_and_fastest_cells": [1.5, 4.3]}}, "by_cell": {"cell 1": {"search": "109 pulls and 9 bands met 115 sites and 16 converged saddles, in 6,597 force calls, of which the last 4,280 gained little or nothing.", "barrier_eV": {"r²SCAN": 1.53, "r²SCAN+rVV10": 1.55, "PBEsol": 1.56, "HSE06": 1.15, "DD-PBE0": 1.41}, "r²SCAN": {"lowest_site": {"film's_bonds_changed": {"broken": {"Ge–Ge": 2, "Ge–Se": 2}, "made": {"Ge–Se": 1}}, "neighbours_Å": "Ge 2.30, Se 2.31, Se 2.32, Ge 2.33, Ge 2.35", "guest's_Bader_charge_e": 0.06, "cell's_moment_μB": 1.0, "film's_strain_energy_eV": 1.36, "atoms_within_3.6_Å_of_the_guest_xyz": "Ge -0.95 0.65 2.00; Se 0.53 -1.85 1.29; Se -0.31 2.21 -0.61; Ge -1.59 -0.68 -1.55; Ge 1.66 -0.50 -1.60; Ge 1.97 2.82 -0.41"}, "highest_top": {"distance_from_the_lowest_site_Å": 5.6, "film's_bonds_changed_since_then": {"broken": {"Ge–Se": 2}, "made": {"Ge–Ge": 2, "Ge–Se": 2}}, "neighbours_Å": "Ge 2.30, Se 2.31, Ge 2.32, Se 2.55, Se 2.84", "guest's_Bader_charge_e": 0.27, "cell's_moment_μB": 1.0, "guest's_Hirshfeld_moment_μB": 0.72, "lowest_empty_level": {"over_the_film's_valence_edge_eV": 0.65, "share_on_the_guest": 0.52}, "film's_strain_energy_eV": 1.18, "atoms_within_3.6_Å_of_the_guest_xyz": "Ge -1.60 -1.37 0.92; Se 0.77 0.16 2.17; Ge -1.25 -0.17 -1.95; Se 0.30 -2.49 -0.44; Se 0.04 2.79 -0.57; Se 0.90 0.45 -3.11"}, "hops": [{"top_eV": 1.31, "neighbours_at_the_top_Å": "Ge 2.21, Ge 2.27, Se 2.29, Ge 2.31, Se 2.83", "next_site_eV": 0.49, "neighbours_there_Å": "Ge 2.25, Ge 2.27, Ge 2.30, Se 2.40, Se 2.43", "guest_moves_Å": 2.0, "film's_largest_move_Å": 1.1, "lesser_sites_passed": 2}, {"top_eV": 1.53, "neighbours_at_the_top_Å": "Ge 2.30, Se 2.31, Ge 2.32, Se 2.55, Se 2.84", "next_site_eV": 1.16, "neighbours_there_Å": "Ge 2.25, Se 2.26, Ge 2.31, Se 2.31", "guest_moves_Å": 3.7, "film's_largest_move_Å": 1.1, "lesser_sites_passed": 5}, {"top_eV": 1.51, "neighbours_at_the_top_Å": "Ge 2.27, Se 2.30, Ge 2.31, Se 2.42, Se 3.00", "next_site_eV": 0.83, "neighbours_there_Å": "Ge 2.33, Se 2.43, Ge 2.44, Se 2.49, Se 2.54", "guest_moves_Å": 2.2, "film's_largest_move_Å": 1.5, "lesser_sites_passed": 2}, {"top_eV": 1.23, "neighbours_at_the_top_Å": "Se 2.38, Se 2.41, Se 2.41, Ge 2.49", "next_site_eV": 0.94, "neighbours_there_Å": "Se 2.43, Se 2.47, Se 2.49, Se 2.50, Ge 2.53", "guest_moves_Å": 3.3, "film's_largest_move_Å": 0.5, "lesser_sites_passed": 2}], "film's_bonds_changed_at_the_end": {"broken": {"Ge–Se": 1}, "made": {"Ge–Ge": 1, "Ge–Se": 2}}, "lasting_change_in_the_film_eV": 0.0}}, "cell 2": {"search": "304 pulls and 10 bands met 186 sites and 35 converged saddles, in 15,328 force calls, of which the last 3,804 gained little or nothing.", "barrier_eV": {"r²SCAN": 1.17, "r²SCAN+rVV10": 1.19, "PBEsol": 1.33, "HSE06": 0.82, "DD-PBE0": 1.09}, "r²SCAN": {"lowest_site": {"film's_bonds_changed": {"broken": {"Ge–Se": 3}, "made": {"Ge–Se": 2}}, "neighbours_Å": "Ge 2.30, Ge 2.42, Ge 2.42, Se 2.45, Se 2.46, Se 2.49", "guest's_Bader_charge_e": 0.14, "cell's_moment_μB": 1.0, "guest's_Hirshfeld_moment_μB": 0.37, "film's_strain_energy_eV": 1.28, "atoms_within_3.6_Å_of_the_guest_xyz": "Ge -0.01 1.61 -1.64; Ge 1.39 -0.96 -1.72; Ge 1.89 1.07 1.08; Se 0.10 -1.49 1.94; Se -1.83 -1.28 -1.05; Se -1.24 1.65 1.39; Ge -3.08 -1.57 0.98"}, "highest_top": {"distance_from_the_lowest_site_Å": 2.8, "film's_bonds_changed_since_then": {"broken": {"Ge–Se": 2}, "made": {"Ge–Se": 3}}, "neighbours_Å": "Se 2.25, Se 2.28, Se 2.35, Ge 2.38", "guest's_Bader_charge_e": 0.37, "cell's_moment_μB": 1.0, "guest's_Hirshfeld_moment_μB": 0.74, "highest_filled_level": {"over_the_film's_valence_edge_eV": -0.03, "share_on_the_guest": 0.42}, "film's_strain_energy_eV": 0.49, "atoms_within_3.6_Å_of_the_guest_xyz": "Se 0.45 -2.13 -0.57; Se 1.90 1.02 0.76; Se -1.10 1.42 -1.51; Ge -2.35 -0.29 -0.18"}, "hops": [{"top_eV": 0.88, "neighbours_at_the_top_Å": "Ge 2.35, Se 2.36, Ge 2.39, Se 2.44, Se 2.85", "next_site_eV": 0.68, "neighbours_there_Å": "Ge 2.29, Se 2.31, Ge 2.34, Se 2.38, Se 2.45", "guest_moves_Å": 1.7, "film's_largest_move_Å": 1.0, "lesser_sites_passed": 4}, {"top_eV": 1.17, "neighbours_at_the_top_Å": "Se 2.25, Se 2.28, Se 2.35, Ge 2.38", "next_site_eV": 0.67, "neighbours_there_Å": "Se 2.35, Ge 2.40, Se 2.44, Se 2.45, Se 2.70", "guest_moves_Å": 3.3, "film's_largest_move_Å": 0.8, "lesser_sites_passed": 3}, {"top_eV": 1.17, "neighbours_at_the_top_Å": "Se 2.35, Se 2.36, Ge 2.39, Se 2.43", "next_site_eV": 0.76, "neighbours_there_Å": "Se 2.38, Ge 2.44, Ge 2.45, Se 2.46, Se 2.48", "guest_moves_Å": 2.5, "film's_largest_move_Å": 0.4, "lesser_sites_passed": 1}, {"top_eV": 1.06, "neighbours_at_the_top_Å": "Ge 2.29, Se 2.34, Se 2.35, Ge 2.92, Se 3.01", "next_site_eV": 0.77, "neighbours_there_Å": "Ge 2.35, Se 2.38, Se 2.39, Ge 2.41, Ge 2.71, Ge 3.01", "guest_moves_Å": 3.0, "film's_largest_move_Å": 0.5, "lesser_sites_passed": 2}, {"top_eV": 1.04, "neighbours_at_the_top_Å": "Ge 2.30, Se 2.39, Ge 2.60, Se 2.72, Ge 2.77, Se 2.92", "next_site_eV": 0.84, "neighbours_there_Å": "Ge 2.32, Se 2.33, Se 2.38, Ge 2.64", "guest_moves_Å": 1.6, "film's_largest_move_Å": 0.4}], "film's_bonds_changed_at_the_end": {"broken": {"Ge–Se": 2}, "made": {"Ge–Se": 3}}, "lasting_change_in_the_film_eV": -0.33}}}, "doubts": ["Some of these results are doubtful; see the notes after them."], "notes_on_the_results": {"doubts": ["At the lowest site in cell 1, in r²SCAN, r²SCAN+rVV10, PBEsol and HSE06, a hole lies in the film, or in a new bond between its anions.", "At the lowest site in cell 1, in DD-PBE0, much of the spin lies in the film, away from the guest."]}, "run_times": ["further relaxations at one charge, in r²SCAN at the searches' cutoff, in our DFT code, 2 runs (105 atoms): 259 to 299 s each on one H100.", "a stretch of the search for hops, in r²SCAN at the searches' cutoff, in our DFT code, 3 runs (105 atoms): 260 to 4,259 s each on one H100.", "bands that could complete a lower chain, in r²SCAN at the searches' cutoff, in our DFT code (105 atoms): 178 s on one H100.", "single points in r²SCAN, with the search for lower states, in our DFT code, 7 runs (104 to 105 atoms): 363 to 1,660 s each on 8 vCPUs (AMD EPYC 9755, Intel Xeon Platinum 8375C).", "single points in r²SCAN, then r²SCAN+rVV10, then PBEsol, with the search for lower states, in our DFT code, 6 runs (105 atoms): 633 to 1,418 s each on 8 vCPUs (AMD EPYC 9755, Intel Xeon 6975P-C, Intel Xeon Platinum 8375C).", "single points in HSE06, then DD-PBE0, with the search for lower states, in our DFT code, 6 runs (105 atoms): 42 to 68 s each on one H100.", "relaxations of the film with the guest taken out, in r²SCAN at the searches' cutoff, in our DFT code, 2 runs (104 atoms): 500 to 622 s each on 4 vCPUs (AMD EPYC 9755)."]}